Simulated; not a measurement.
{"material": "amorphous SiO₂/largely crystalline HfO₂ with an oxide layer of 50% Ca and 50% Sr", "family": "dipole layers between amorphous silica and largely crystalline hafnia", "design": {"dopant": "Sr", "codopant": "Ca", "share": 50}, "added_cations_1e14_per_cm2": {"Ca": 3.63, "Sr": 3.63}, "method": "Learned potentials made this structure. NEP89 quenched the two films, and PET-MAD relaxed them, and then, with every mass set to 25 u, melted the middle of the stack at 5000 K, held it at 3200 K for 4.5 ps, cooled it to 1400 K in 9 ps and then to 100 K, and relaxed it. r²SCAN at 500 eV (PAW, Γ point, dipole correction) then relaxed it for up to 12 steps, towards 0.12 eV/Å. Atoms tagged 0 stayed where the potentials put them, and those tagged 2 moved as one body. The undoped stacks' and crystalline oxides' values were calculated beforehand in the DFT code, with the same PAW files. A threshold shift is the vacuum step of a blank, which is the same stack with a layer of HfO₂, less this stack's.", "check_against_measurements": "This method missed its check: for six elements, differences between mean shifts were 0.32 V off, where 0.25 was allowed and predicting no change gives 0.44. That supports a large change's direction, and not its size. The other quantities are unchecked. No measured shift was compared for Ca. Measured with Sr alone, in other stacks: the most negative of five caps of unknown dose (Kirsch et al., Applied Physics Letters, 2008), whose shifts were 0.25 to 0.6 V in size (Sivasubramani et al., VLSI Symposium 2007).", "limits": "There is no silicon channel, gate metal or fixed charge, and the layer was put at the interface by hand. The potentials have no explicit long-range electrostatics. PET-MAD's energies favour large dipoles more than r²SCAN's do, so it probably exaggerates differences between layers. The slab's free faces can set its gap. The melt's height is fixed by an assumed volume for each oxide, which the added thickness mostly repeats.", "note": "This is one small glass. Its step scatters from glass to glass by 0.6 to 1.2 V, depending on the layer, so only the mean of many is a prediction. A state's shares are as the DFT code divides it among the atoms, and another division would give other shares.", "zero_of_the_shifts": "The blank only adds HfO₂ to HfO₂, which should shift nothing, yet its vacuum step lies 0.26 ± 0.05 V from that of the stack with no layer, for an unknown cause. So the zero of these shifts is unsure by about that much, and those from the blank were mostly more negative than the measured ones.", "threshold_shift_of_all_cells_V": {"mean": -1.178, "standard_error": 0.075, "cells": 127, "mean_from_the_stack_with_no_layer": -0.917}, "r2SCAN": {"vacuum_step_hafnia_less_silica_eV": -0.276, "slab_gap_eV": 4.117, "highest_filled_state_shares": {"O": 0.94, "Si": 0.0, "Hf": 0.04, "Ca": 0.0, "Sr": 0.01}, "lowest_empty_state_shares": {"O": 0.66, "Si": 0.18, "Hf": 0.01, "Ca": 0.09, "Sr": 0.05}, "threshold_shift_V": -1.0, "largest_force_left_eV_per_angstrom": 0.302, "dopants": {"Ca": {"effective_coordination_number": 4.49, "oxygen_bond_angstrom": 2.325, "share_of_its_oxygens_on_Si": 0.44, "share_of_its_oxygens_on_Hf": 0.61}, "Sr": {"effective_coordination_number": 4.26, "oxygen_bond_angstrom": 2.437, "share_of_its_oxygens_on_Si": 0.43, "share_of_its_oxygens_on_Hf": 0.64}}, "Si_O_Si_bridges": 44, "oxygens_on_one_Si": 8, "O_O_bonds": 0}, "structure_from_the_learned_potentials": {"cell_angstrom": [10.5, 10.5, 29.0], "elements": "O O O O O O Si O Si Si Si O O O O O Si Si Si O O O O O O Si Si Si O O O Si O O O O Si O O O O Si O O O O Si Si O O Si Si O O Si O O O O O Si Si Si Si O O O Si O O O Si O O Hf O O Hf Hf Hf O O O Hf O O O O Hf O O O Hf O O Hf O O O O Hf O Hf O O Hf O O O O O O Hf Hf Hf O Hf Hf O O O Hf Hf O Hf O O O Hf O Hf O O O O O O O O Hf Hf O O Hf Ca O O O O Sr O O Ca Ca Ca Sr O Sr Sr O", "tags": "0100011001001011101011011001110111101000011011110111000011000001101010102222111211211221221221212221112212222111221111111222111212112121212222111111111111111111", "positions_angstrom": [[2.609, 7.785, 8.29], [7.683, 4.132, 11.531], [5.663, 5.964, 8.507], [4.306, 8.141, 6.342], [8.296, 1.01, 6.179], [6.892, 6.221, 16.409], [8.047, 0.034, 11.381], [8.242, 5.737, 7.502], [5.286, 4.387, 8.441], [1.179, 2.493, 13.743], [10.488, 8.053, 6.456], [6.395, 3.799, 7.432], [3.311, 3.106, 11.522], [2.153, 3.563, 5.722], [5.318, 3.757, 9.909], [1.217, 9.895, 9.472], [2.188, 4.269, 11.585], [8.825, 5.439, 6.016], [1.315, 8.276, 9.144], [3.838, 4.085, 7.779], [4.584, 1.232, 10.049], [2.726, 5.705, 12.109], [0.274, 1.742, 6.012], [7.982, 1.426, 12.31], [6.364, 7.382, 12.648], [6.728, 1.001, 6.509], [0.624, 3.317, 6.256], [5.045, 8.333, 13.177], [7.738, 6.454, 9.842], [9.476, 0.128, 10.665], [6.477, 1.127, 8.137], [5.669, 0.307, 9.27], [1.023, 3.723, 12.586], [6.787, 10.363, 10.377], [5.67, 2.5, 12.149], [6.797, 8.0, 7.526], [0.415, 3.689, 9.416], [1.538, 8.068, 5.938], [9.853, 0.628, 8.206], [2.889, 5.972, 6.267], [6.051, 10.086, 6.085], [2.368, 7.334, 12.012], [0.511, 2.125, 9.921], [4.785, 4.361, 5.362], [4.726, 7.683, 14.627], [1.662, 4.471, 10.078], [4.688, 2.625, 10.865], [0.091, 0.576, 9.609], [9.567, 6.902, 5.718], [9.634, 4.562, 9.98], [7.963, 7.68, 12.827], [8.49, 5.375, 10.813], [9.976, 4.324, 5.686], [4.895, 9.647, 8.407], [7.15, 6.618, 8.319], [6.222, 2.207, 5.525], [0.076, 2.158, 19.527], [3.813, 8.092, 12.091], [7.487, 4.775, 5.253], [0.604, 3.731, 7.81], [3.409, 4.463, 6.245], [5.507, 8.925, 7.088], [6.265, 3.812, 5.811], [7.215, 2.91, 12.51], [1.454, 7.723, 13.272], [0.049, 7.833, 8.108], [7.193, 3.326, 14.052], [2.859, 7.511, 6.707], [8.862, 6.426, 12.061], [9.984, 9.557, 6.107], [5.462, 9.852, 13.384], [9.77, 0.587, 6.6], [8.86, 3.557, 21.733], [1.867, 8.808, 21.74], [7.11, 10.222, 22.218], [3.61, 1.162, 23.747], [0.961, 0.987, 13.3], [7.165, 0.817, 17.837], [1.761, 3.214, 19.683], [5.362, 2.309, 23.321], [1.739, 10.017, 18.094], [2.585, 2.87, 14.527], [3.615, 8.853, 23.698], [1.774, 3.817, 16.189], [5.058, 6.981, 18.731], [1.863, 6.086, 21.93], [7.113, 6.412, 23.742], [3.387, 5.026, 16.254], [7.112, 4.971, 22.217], [1.862, 3.558, 21.736], [3.499, 2.11, 19.664], [5.365, 3.555, 21.734], [3.611, 10.221, 22.222], [0.094, 0.129, 16.009], [8.862, 8.806, 21.736], [6.874, 5.864, 18.366], [0.113, 6.412, 23.745], [5.36, 0.834, 21.933], [7.112, 1.163, 23.743], [3.668, 0.279, 16.095], [1.706, 8.721, 19.592], [0.381, 5.26, 15.947], [8.861, 2.309, 23.318], [3.613, 3.604, 23.692], [3.715, 9.702, 19.815], [1.864, 7.557, 23.322], [1.862, 0.836, 21.932], [0.111, 1.164, 23.745], [3.614, 6.41, 23.743], [7.244, 0.57, 15.843], [7.453, 7.572, 19.271], [3.61, 4.694, 20.065], [0.112, 10.223, 22.221], [3.612, 4.971, 22.216], [8.908, 8.902, 19.688], [8.896, 2.159, 17.588], [5.359, 3.123, 19.578], [3.59, 5.649, 18.243], [7.038, 4.671, 20.125], [5.3, 1.752, 17.888], [0.042, 2.877, 14.872], [5.363, 7.558, 23.318], [1.862, 2.309, 23.32], [0.111, 8.854, 23.696], [5.57, 8.754, 19.532], [7.099, 10.021, 20.13], [5.38, 4.448, 18.068], [8.862, 0.833, 21.93], [3.469, 0.723, 17.953], [5.36, 8.806, 21.734], [0.037, 0.751, 17.844], [1.835, 4.49, 18.161], [5.363, 6.083, 21.928], [0.1, 4.634, 20.144], [7.11, 8.855, 23.693], [5.875, 9.62, 17.792], [7.112, 3.606, 23.694], [8.69, 4.865, 18.158], [0.109, 3.605, 23.692], [0.112, 4.973, 22.218], [8.863, 7.558, 23.321], [8.863, 6.085, 21.931], [0.124, 10.089, 20.124], [8.876, 3.388, 19.548], [9.214, 0.838, 14.549], [2.327, 7.172, 18.502], [10.439, 7.674, 19.473], [8.226, 9.218, 12.304], [8.848, 10.039, 18.057], [5.263, 5.416, 14.823], [1.524, 7.578, 10.605], [1.855, 2.075, 17.499], [10.446, 6.309, 13.992], [0.2, 5.974, 18.218], [6.618, 8.568, 15.826], [5.211, 1.326, 14.674], [8.52, 7.604, 14.318], [8.655, 4.019, 15.942], [1.96, 9.75, 14.799], [7.186, 2.183, 19.546]]}, "structure_after_r2SCAN": {"cell_angstrom": [10.5, 10.5, 29.0], "elements": "O O O O O O Si O Si Si Si O O O O O Si Si Si O O O O O O Si Si Si O O O Si O O O O Si O O O O Si O O O O Si Si O O Si Si O O Si O O O O O Si Si Si Si O O O Si O O O Si O O Hf O O Hf Hf Hf O O O Hf O O O O Hf O O O Hf O O Hf O O O O Hf O Hf O O Hf O O O O O O Hf Hf Hf O Hf Hf O O O Hf Hf O Hf O O O Hf O Hf O O O O O O O O Hf Hf O O Hf Ca O O O O Sr O O Ca Ca Ca Sr O Sr Sr O", "tags": "0100011001001011101011011001110111101000011011110111000011000001101010102222111211211221221221212221112212222111221111111222111212112121212222111111111111111111", "positions_angstrom": [[2.609, 7.785, 8.29], [7.689, 4.106, 11.502], [5.663, 5.964, 8.507], [4.306, 8.141, 6.342], [8.296, 1.01, 6.179], [7.062, 5.774, 16.156], [8.047, 0.009, 11.31], [8.242, 5.737, 7.502], [5.286, 4.387, 8.441], [1.061, 2.042, 13.49], [10.488, 8.053, 6.456], [6.395, 3.799, 7.432], [3.342, 3.068, 11.539], [2.153, 3.563, 5.722], [5.316, 3.751, 9.9], [1.235, 9.853, 9.473], [2.096, 4.087, 11.598], [8.825, 5.439, 6.016], [1.307, 8.235, 9.151], [3.838, 4.085, 7.779], [4.529, 1.232, 9.967], [2.467, 5.525, 12.216], [0.274, 1.742, 6.012], [8.027, 1.393, 12.219], [6.392, 7.375, 12.396], [6.728, 1.001, 6.509], [0.624, 3.317, 6.256], [5.01, 8.139, 13.031], [7.761, 6.438, 9.828], [9.443, 0.009, 10.558], [6.477, 1.127, 8.137], [5.652, 0.306, 9.258], [0.933, 3.363, 12.455], [6.753, 10.339, 10.356], [5.71, 2.382, 12.031], [6.797, 8.0, 7.526], [0.41, 3.64, 9.41], [1.538, 8.068, 5.938], [9.853, 0.628, 8.206], [2.889, 5.972, 6.267], [6.051, 10.086, 6.085], [2.246, 7.15, 11.989], [0.501, 2.076, 9.902], [4.785, 4.361, 5.362], [4.884, 7.391, 14.462], [1.678, 4.371, 10.068], [4.677, 2.594, 10.823], [0.103, 0.526, 9.602], [9.567, 6.902, 5.718], [9.642, 4.532, 9.961], [7.956, 7.662, 12.734], [8.508, 5.351, 10.801], [9.976, 4.324, 5.686], [4.895, 9.647, 8.407], [7.15, 6.618, 8.319], [6.222, 2.207, 5.525], [0.177, 1.554, 19.318], [3.744, 7.774, 12.01], [7.487, 4.775, 5.253], [0.604, 3.731, 7.81], [3.409, 4.463, 6.245], [5.507, 8.925, 7.088], [6.265, 3.812, 5.811], [7.222, 2.835, 12.422], [1.358, 7.645, 13.221], [0.049, 7.833, 8.108], [7.112, 3.221, 13.961], [2.859, 7.511, 6.707], [8.883, 6.407, 12.042], [9.984, 9.557, 6.107], [5.118, 9.712, 13.164], [9.77, 0.587, 6.6], [8.954, 2.932, 21.463], [1.961, 8.183, 21.47], [7.204, 9.597, 21.948], [3.704, 0.537, 23.477], [0.756, 0.606, 12.896], [7.3, 0.307, 17.712], [1.87, 2.6, 19.381], [5.456, 1.684, 23.051], [1.928, 9.501, 17.891], [2.523, 2.222, 14.246], [3.709, 8.228, 23.428], [1.804, 3.255, 15.929], [5.146, 6.448, 18.402], [1.957, 5.461, 21.66], [7.207, 5.788, 23.472], [3.458, 4.455, 15.95], [7.206, 4.347, 21.947], [1.956, 2.933, 21.466], [3.626, 1.512, 19.354], [5.459, 2.93, 21.464], [3.705, 9.596, 21.952], [0.279, -0.469, 15.742], [8.956, 8.181, 21.466], [6.987, 5.32, 18.101], [0.207, 5.788, 23.475], [5.454, 0.21, 21.663], [7.206, 0.538, 23.473], [3.811, -0.125, 15.89], [1.803, 8.152, 19.333], [0.437, 4.772, 15.722], [8.955, 1.685, 23.048], [3.707, 2.979, 23.422], [3.792, 9.082, 19.67], [1.958, 6.932, 23.052], [1.956, 0.211, 21.662], [0.205, 0.539, 23.475], [3.708, 5.786, 23.473], [7.31, 0.033, 15.688], [7.515, 7.064, 18.953], [3.738, 4.103, 19.768], [0.206, 9.598, 21.951], [3.706, 4.347, 21.947], [9.011, 8.355, 19.408], [8.987, 1.599, 17.412], [5.459, 2.621, 19.299], [3.679, 5.082, 17.954], [7.096, 4.126, 19.849], [5.475, 1.326, 17.604], [0.052, 2.326, 14.738], [5.457, 6.933, 23.048], [1.956, 1.684, 23.05], [0.205, 8.229, 23.426], [5.643, 8.15, 19.34], [7.19, 9.461, 19.832], [5.489, 3.942, 17.749], [8.956, 0.208, 21.66], [3.792, 0.042, 17.781], [5.454, 8.182, 21.464], [0.234, 0.179, 17.576], [1.944, 3.932, 17.889], [5.457, 5.459, 21.658], [0.208, 4.032, 19.865], [7.203, 8.23, 23.423], [5.663, 9.252, 17.682], [7.206, 2.981, 23.425], [8.786, 4.308, 17.932], [0.203, 2.98, 23.422], [0.206, 4.348, 21.948], [8.957, 6.933, 23.052], [8.957, 5.46, 21.661], [0.216, 9.504, 19.845], [9.002, 2.798, 19.298], [9.251, 0.013, 14.349], [2.436, 6.606, 18.253], [10.52, 7.134, 19.131], [8.228, 9.233, 12.292], [8.936, 9.467, 17.759], [5.349, 5.06, 14.62], [1.45, 7.451, 10.565], [1.862, 1.554, 17.25], [10.395, 6.397, 14.254], [0.302, 5.386, 18.0], [6.644, 8.117, 15.81], [5.352, 1.062, 14.649], [8.445, 7.667, 14.259], [8.729, 3.454, 15.742], [2.24, 9.703, 14.321], [7.279, 1.636, 19.366]]}, "run_times": ["melt and quench of 2 cells with the learned potential PET-MAD, 64 runs (160 atoms): 1,929 to 5,325 s each on 4 vCPUs (AMD EPYC, Intel Xeon).", "r²SCAN relaxation, 127 runs (160 atoms): 106 to 887 s each on 16 vCPUs (AMD EPYC, Intel Xeon).", "HSE06 single point, 4 runs (160 atoms): 398 to 723 s each on 16 vCPUs (AMD EPYC, Intel Xeon)."]}